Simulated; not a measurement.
{"formula": "Ba3YMnS6", "space_group": "R-3c", "property": "surface energy and work function", "of": {"face": "(1 1 -2 0)", "termination": "2 Ba, with 2 S at 0.29 Å beneath it as cut"}, "method": {"name": "r²SCAN+rVV10 on a slab", "program": "dft", "known_error": "In our r²SCAN tests on four faces of Fe and Ni, work functions were 0.25 to 1.0 eV too low, and Fe's mean surface energy matched measurement; other magnets' are untested."}, "notes": ["The slab was started in the crystal's magnetic order, and no other was tried at the face.", "The surface stress is rough: in our test on one face of a metal, it went from 0.8 to 1.9 N/m with the mesh and the thickness.", "The moments are sizes, for each element's outermost atoms, however deep those lie. Each is within a sphere whose radius is about 0.4 of its atom's shortest bond, so a change in that bond at the face changes the value by that alone.", "The cut breaks 17.1 Ba–S (3.18 to 3.31 Å) bonds per nm², for the two new faces together.", "The slab is bare and stoichiometric. A learned potential (PET-OMat) chose its cut and starting positions, from which r²SCAN+rVV10 relaxed it. A reconstruction may have been missed, and no other thickness was tried.", "The remaining notes are on the crystal's structure and ground state.", "Without a U, r²SCAN+rVV10 can turn an insulating sulfide or selenide with moments into a metal, as r²SCAN did GaV₄S₈ in our tests, though most such metals had no gap in HSE06 either.", "r²SCAN+rVV10 can give a metal moments that are too large, or that the real one lacks, and can choose the wrong order."], "caution": "The crystal's structure or ground state is in some doubt; see the notes after the results.", "values": {"surface_energy_J_per_m2": 0.65, "work_function_eV": 3.21, "tensile_surface_stress_averaged_over_directions_N_per_m": 0.2, "outer_atoms_move_out_from_slab_middle_A": {"Ba": -0.28}, "moment_within_spheres_of_topmost_atoms_μB": {"Mn": 3.73}, "their_moment_within_spheres_in_the_crystal_μB": {"Mn": 3.84}}, "structure": {"cell": {"a": 11.977, "c": 13.544}, "sites": [["Ba", "18e", 0.379, 0, 0.25], ["Y", "6a", 0, 0, 0.25], ["Mn", "6b", 0, 0, 0], ["S", "36f", 0.0275, 0.1787, 0.3873]], "relaxed_in": "r²SCAN+rVV10", "starting_structure": "a guess, made by putting other elements into another crystal's structure, and relaxing or resizing it with learned potentials", "slab": {"atoms": 44, "thickness_A": 12.0, "surface_cell": {"a": 8.26, "b": 11.37, "gamma": 94.3}}}, "ground_state": {"method": "r²SCAN+rVV10", "program": "dft", "energy_above_hull_meV_per_atom": 0, "magnetic_order": "ferromagnetic"}, "notes_on_the_results": {"notes": ["The remaining notes are on the crystal's structure and ground state.", "The Mn ions lie on a symmetry axis and, by a rough count from the net moment, may have their d level partly filled. Uniform strains that split it led to no clearly lower state, but no run started from a Jahn–Teller distortion that alternates from ion to ion. So r²SCAN+rVV10 could have missed a gap that needs such a distortion, or an order of the orbitals or charges.", "The ground state's Fermi level lies about 0.3 eV above a gap of about 0.7 eV, with 2 electrons between them for every 22 atoms, and about 0.3 eV below a gap of about 0.9 eV, with 2 holes between them for every 22 atoms."]}, "run_times": {"this_property": ["The learned potential PET-OMat, first guess at the structure, which DFT may not use (22 atoms): 9 s on 4 vCPUs (AMD EPYC).", "The learned potential PET-OMat, screening and relaxations of candidate slabs, 4 runs: from 1.7 min (at most 96 atoms, 1 face) to 6.6 min (at most 96 atoms, 12 faces) on 16 vCPUs (AMD EPYC), summing to 15 min.", "r²SCAN+rVV10 relaxation in a fixed cell, 6 runs (44 atoms, spin-polarised, cell with vacuum): from 1.9 min (20 k-points, 5 steps) to 4.0 min (20 k-points, 6 steps) on 16 vCPUs (AMD EPYC), summing to 19 min.", "r²SCAN+rVV10 relaxation in a fixed cell (88 atoms, 12 k-points, spin-polarised, cell with vacuum, 5 steps): 5.2 min on 32 vCPUs (AMD EPYC).", "r²SCAN+rVV10 single point, 11 runs (spin-polarised): from 72 s (22 atoms, 392 k-points) to 6.4 min (88 atoms, 20 k-points, cell with vacuum) on 16 vCPUs (AMD EPYC), summing to 33 min.", "r²SCAN+rVV10 single point with band energies (44 atoms, 35 k-points, bands at 14 k-points, spin-polarised, cell with vacuum): 3.0 min on 16 vCPUs (AMD EPYC).", "Together these used 21 vCPU-hours.", "These runs were for 7 cuts of its faces together."]}}